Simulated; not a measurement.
{"step": "Zn(C2H5)2* → Zn(C2H5)* + C2H5*", "face": "Co(0001)", "about": "Part of a network of reactions for the thermal atomic layer deposition of Co on itself. The slab was cut from the crystal at rev-vdW-DF2's lattice (a = 2.478, c = 4.003 Å), and is 6.0 Å thick, with its lowest 50% of atoms held. It's a magnet in rev-vdW-DF2, with up to 1.7 μB on an atom, and the learned potentials that proposed its structures take no spin. In rev-vdW-DF2's tests of this slab with Cl, CO and an adatom, a finer k-mesh than the energies' moved an energy of adsorption by up to 0.02 eV (1.2%), a wider cell (where the site was the same) by 0.01 eV (0.7%), and more held layers by 0.02 eV (0.9%), where the percentages are of those energies' mean size. r²SCAN+rVV10 makes the clean slab a stronger magnet than rev-vdW-DF2 does (1.80 μB an atom against 1.67), and can stand apart on it: counted from CH₄ and H₂, it puts a C atom 0.67 eV higher, against at most 0.13 on the pure metals without spin.", "method": "Plane-wave PAW DFT in our DFT code. rev-vdW-DF2 made the structures and vibrations, from starts that learned potentials proposed, and r²SCAN+rVV10, optB88-vdW and RPBE are single points on those structures. optB88-vdW is close kin to rev-vdW-DF2, so their agreement shows little, and RPBE has no dispersion, so it binds large fragments too weakly. A star marks what is adsorbed. Each fragment is alone in its cell on a clean face, where a film that grows is crowded and rough. Energies are electronic, with no zero-point energy unless they say so. The slab is Co64, with its lowest 32 atoms held, in a cell of 0.85 nm² by 25 Å, with a dipole correction. Its k-mesh is 2×2 shifted for structures and 3×3 shifted for energies, which are extrapolated from a Gaussian smearing of 0.2 eV. Each energy had a search for lower electronic states. rev-vdW-DF2's also tested for a magnet, and the other methods have spin only where it found one. Wavenumbers are with the slab held still, so by the reduced mass the stretch of a bond to one of its atoms is too low, by up to about half where that atom is much the lighter. Reactants and products are each at their lowest found, and apart, from runs that aren't among those timed here. For a metal complex that any cycle doses, a whole silane, H2, O2, O3 and N2O, that is only among the forms in which it lands from the gas. Free molecules and solids were relaxed in rev-vdW-DF2 too, in cells and meshes of their own, and each method has one cutoff for them and the slab. Atoms count as bonded within 1.22 times the sum of their covalent radii plus 0.1 Å, and hollows of different stacking aren't told apart.", "search": "The learned potential PET-MAD began 18 scans and 40 guesses with the bonds half made, and refined the lowest, which it also tried at 24 other places. Another learned potential climbed from 32 copies of the lowest tops. DFT tried 1 of the lowest paths, and a lower one may exist. Moves between sites and conformers are taken to be faster than the step. One calculator jumped between all these structures, which is the likely cause of any warning on its trajectory's energy.", "known_errors": ["Against 15 barriers of small molecules on Ru, Rh, Ir and NiAl, derived from measurements (three are those of functionals that match molecular beams, one of them RPBE), the mean absolute error was 0.41 eV (46% of the mean size) in rev-vdW-DF2, 0.50 (55%) in r²SCAN+rVV10, 0.35 (39%) in optB88-vdW and 0.16 (18%) in RPBE. On average rev-vdW-DF2 put the 7 from the gas 0.56 eV (77%) too low, the 5 splittings on the surface 0.29 eV (31%) too low and the 3 recombinations 0.28 eV (22%) too high. In rev-vdW-DF2, 29 differences between them of over 0.2 eV (0.87 on average) were 58% off, and 86% had the right sign. So rev-vdW-DF2 missed our pass mark (0.2 eV and 25%, with differences under 50% off and 85% right in sign). RPBE met it. Trends between faces are barely tested. No measured case had a halogen, a precursor or a large ligand, or was on Mo or a silicide.", "In all 26 whole reactions that were checked against tabulated enthalpies (of metal halides, carbonyls and RuO₄), all four methods put the way from the gaseous precursor to the film too far uphill, by a mean 1.6 to 1.9 eV a molecule (47% to 57% of the mean size). Their spread doesn't show this error, and how it's shared among the steps is unknown.", "A random 162 steps were searched again on PET-MAD alone, about three times as hard and from another seed. In rev-vdW-DF2 its top was over 0.1 eV lower (about 14% of a typical barrier) in 24, and that much higher in 11. Only 10 of the lower ones were converged saddles that lead to the products, and those were at most 0.5 eV lower.", "As a test of the program alone, VASP made r²SCAN+rVV10 single points on the same structures for 1099 steps of smaller fragments without spin. Its barriers differed from our DFT code's by a mean 0.004 eV (0.6% of their mean size), and by at most 0.03."], "outcome": "On the lowest proposed path DFT found no saddle, and its start relaxed straight to the products. The top is no stationary point: DFT relaxed it with its reacting coordinates held where PET-MAD's path was highest, and with springs on any other bond within the adsorbate that was about to part. Its distances from the slab were held too, as a first relaxation slid away from that point or was otherwise unsound.", "top_above_the_free_molecule_eV": {"rev-vdW-DF2": -0.81, "r²SCAN+rVV10": -1.09, "optB88-vdW": -0.8, "RPBE": 0.77, "range": "1.86 eV, 214% of their mean size (0.29 eV without RPBE)", "signs": "differ, but only by RPBE's"}, "rates": {"about": "By transition-state theory, at kT/h over the highest in free energy of the top and the two sides, with no tunnelling, diffusion or count of equivalent paths. Where two fragments meet, a constant is per site, and is to be multiplied by both coverages. The adsorbate's atoms vibrate harmonically on a rigid slab, with imaginary modes and those under 50 cm⁻¹ raised to that, which understates the entropy of what is loosely bound.", "°C": [200, 300, 400], "backward": {"rev-vdW-DF2_zero_point_change_to_the_top_eV": -0.02, "rev-vdW-DF2_prefactor_over_the_top_at_300_°C_per_s": "1.2e+12", "log10_rate_constant_per_s": {"rev-vdW-DF2": [0.0, 2.1, 3.6], "r²SCAN+rVV10": [-1.2, 1.1, 2.8], "optB88-vdW": [0.6, 2.6, 4.0], "RPBE": [-3.0, -0.3, 1.5], "range": [3.6, 2.9, 2.5], "range_without_RPBE": [1.8, 1.5, 1.2]}}}, "in_rev-vdW-DF2": {"apart": {"Zn(C2H5)*": "Zn to 3 Co", "C2H5*": "C to 3 Co; C to 1 Co"}, "along_the_path": {"top": {"eV_against_the_top_on_the_structures_mesh": 0.0, "parting_Zn1–C2_Å": 2.13, "bonded": "Zn to 4 Co; C to 1 Co (×2); H to 1 Co"}, "after": {"eV_against_the_top_on_the_structures_mesh": -1.1, "parting_Zn1–C2_Å": 4.28, "bonded": "Zn to 3 Co; C to 3 Co"}}, "at_the_top": {"bonds_to_the_slab_Å": {"Zn1–Co(s)": [2.38, 2.4, 2.53, 2.76], "C2–Co(s)": [2.13], "C9–Co(s)": [2.35], "H11–Co(s)": [1.81]}, "own_bonds_Å": {"Zn1–C2": 2.13, "C2–C5": 1.52, "Zn1–C9": 2.01, "C9–C12": 1.53}, "bader_charge_e": -0.09, "bader_charges_e": {"Zn1": 0.58, "C2": -0.36, "C5": 0.03, "C9": -0.33, "C12": 0.03}, "work_function_eV": {"clean": 5.21, "with_it": 4.15}, "d_band_centre_of_the_bonded_atoms_when_clean_eV": -1.39, "moment_of_the_cell_μB": {"clean": 106.89, "with_it": 106.17}, "largest_move_of_a_slab_atom_Å": 0.29, "wavenumbers_cm-1": "34 56 61 71 91 101 120 155 163 169 221 243 249 336 434 460 575 851 875 928 963 991 995 1127 1144 1158 1185 1319 1358 1359 1404 1411 1425 1429 1430 2476 2537 2882 2893 2910 2912 2934 2942 2970 2977", "structure_Å": "Zn1 0.00 0.00 1.89; C2 -1.73 -1.12 2.41; H3 -2.71 -1.29 1.87; H4 -2.03 -0.34 3.13; C5 -1.30 -2.41 3.11; H6 -2.11 -2.82 3.74; H7 -1.02 -3.19 2.39; H8 -0.43 -2.25 3.77; C9 1.61 1.02 2.54; H10 2.02 0.28 3.24; H11 2.54 1.19 1.90; C12 1.26 2.33 3.24; H13 0.78 3.05 2.55; H14 0.56 2.17 4.07; H15 2.16 2.83 3.64; Co(s) 0.76 -1.09 -0.10; Co(s) -0.55 1.20 -0.09; Co(s) 1.90 1.10 0.21; Co(s) -1.69 -0.99 0.28"}}, "notes": ["Zn(C2H5)2* has no energy, as it relaxed to Zn(C2H5)* + C2H5*."], "doubts": ["Some of these results are doubtful; see the notes after them."], "notes_on_the_results": {"doubts": ["On PET-MAD the molecule broke as it landed in 100 of 112 tries, so it probably also has a faster way to split than this one."]}, "run_times": ["a search for a fragment's poses with the learned potential PET-MAD (79 atoms): 2,462 s on 16 vCPUs (Intel Xeon).", "a search for a step's saddles with the learned potential PET-MAD (79 atoms): 1,613 s on 16 vCPUs (AMD EPYC).", "rev-vdW-DF2 search for a saddle and its ends in our DFT code, with the learned potential PET-MAD choosing the steps (79 atoms): 1,556 s on 16 vCPUs (AMD EPYC).", "rev-vdW-DF2 relaxation of a slab in our DFT code (64 atoms): 82 s on 16 vCPUs (Intel Xeon).", "rev-vdW-DF2 single point on a slab in our DFT code, with a search for lower electronic states, 3 runs (64 to 79 atoms): 125 to 431 s each on 16 vCPUs (AMD EPYC, Intel Xeon).", "r²SCAN+rVV10 single point on a slab in our DFT code, with a search for lower electronic states, 2 runs (64 to 79 atoms): 301 to 404 s each on 16 vCPUs (AMD EPYC).", "optB88-vdW single point on a slab in our DFT code, with a search for lower electronic states, 2 runs (64 to 79 atoms): 136 to 181 s each on 16 vCPUs (AMD EPYC).", "RPBE single point on a slab in our DFT code, with a search for lower electronic states, 2 runs (64 to 79 atoms): 103 to 303 s each on 16 vCPUs (AMD EPYC, Intel Xeon).", "searches for saddles and their ends with a learned potential, and not DFT (79 atoms): 43 s on one shared H100.", "rev-vdW-DF2 relaxation of a held top in our DFT code, with the learned potential PET-MAD choosing the steps (79 atoms): 361 s on 16 vCPUs (Intel Xeon).", "rev-vdW-DF2 force constants of an adsorbate by finite differences in our DFT code, 3 runs (79 atoms): 575 to 596 s each on 16 vCPUs (AMD EPYC)."]}